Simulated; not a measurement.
{"formula": "Tl3La3ZrS8", "space_group": "R-3m", "property": "relaxed structure and formation energy", "method": {"name": "r²SCAN+rVV10", "program": "our DFT code"}, "notes": ["A learned potential took the relaxation's first steps, and DFT finished it. No distortion of lower symmetry was looked for, except any that an order of spins or orbitals brings, so the crystal may be unstable against one.", "The values with spin–orbit coupling rest on a further run, with no atom moved. All the others leave it out. In our tests on six compounds, our DFT code and VASP differed by 0.01 eV per atom on average in the coupling's effect on the formation energy.", "The hull is built from a list of measured and predicted phases of these elements, in the same method. Most of those were relaxed by a learned potential and then loosely by DFT, which in a few left the potential's cell as it was.", "In our tests the cohesive energies of 22 transition metals missed by 0.4 eV per atom on average, and a compound carries its elements' errors in proportion.", "Without spin–orbit coupling, which lowers free atoms of Tl, Pb, Bi and Po, the cohesive energy is too high.", "A label such as S1 counts that element's sites, in the structure's order.", "Our list of phases has no other structure of this formula, so none was compared.", "The gap in r²SCAN+rVV10 is typically 20 to 30% too narrow, by our tests."], "structure": {"cell": {"a": 8.273, "c": 22.229}, "sites": [["Tl", "9d", 0.5, 0, 0.5], ["La", "9e", 0.5, 0, 0], ["Zr", "3a", 0, 0, 0], ["S", "6c", 0, 0, 0.2633], ["S", "18h", 0.1513, 0.8487, 0.0653]], "relaxed_in": "r²SCAN+rVV10", "before_relaxation": {"source": "a calculated one from the Alexandria database", "space_group": "R-3m", "cell": {"a": 8.323, "c": 22.527}, "sites": [["Tl", "9d", 0.5, 0, 0.5], ["La", "9e", 0.5, 0, 0], ["Zr", "3a", 0, 0, 0], ["S", "6c", 0, 0, 0.2645], ["S", "18h", 0.1518, 0.8482, 0.0643]]}}, "values": {"formation_energy_eV_per_atom": -1.732, "energy_above_hull_meV_per_atom": 63, "cohesive_energy_eV_per_atom": 5.09, "band_gap_eV": 1.56, "gap_is_direct": true, "least_direct_gap_eV": 1.56, "density_g_per_cm3": 5.21, "volume_Å3_per_atom": 29.28, "magnetic_order": "none", "formation_energy_with_spin_orbit_eV_per_atom": -1.701, "band_gap_with_spin_orbit_eV": 1.54, "least_direct_gap_with_spin_orbit_eV": 1.54, "dimensions_of_bonding": 3, "is_polar": false, "nearest_neighbours_Å": {"Zr–S": 2.61, "La–S": 2.85, "Tl–S": 3.21}, "neighbours": {"Tl": "6 S at 3.21 Å [TlS₆ octahedron, angles 72 to 108°]", "La": "6 S (2 at 2.85 and 4 at 2.90 Å) [LaS₆ octahedron, angles 77 to 103°]", "Zr": "6 S at 2.61 Å [ZrS₆ octahedron]", "S1": "3 La at 2.85 Å and 3 Tl at 3.21 Å", "S2": "1 Zr at 2.61 Å, 2 La at 2.90 Å and 2 Tl at 3.21 Å"}, "lowest_mixture_of_other_formulas": [{"formula": "TlLa5S8", "space_group": "I-4", "share_of_atoms": 0.424, "formation_energy_eV_per_atom": -2.313, "structure_is_from": "the Materials Project"}, {"formula": "Tl4ZrS4", "space_group": "P-1", "share_of_atoms": 0.382, "formation_energy_eV_per_atom": -0.948, "structure_is_from": "the Materials Project"}, {"formula": "La2ZrS5", "space_group": "Pnma", "share_of_atoms": 0.194, "formation_energy_eV_per_atom": -2.331, "structure_is_from": "the Materials Project"}], "energy_above_that_mixture_meV_per_atom": 63}, "notes_on_the_results": {"notes": ["Through its 6 S, Tl shares edges with 4 Tl, 4 La and 2 Zr, and corners with 6 La. Through its 6 S, La shares edges with 4 Tl, 4 La and 2 Zr, and corners with 6 Tl. Through its 6 S, Zr shares edges with 6 Tl and 6 La.", "The formation energy is relative to hcp Tl, double hcp La, ω-Zr (lower in r²SCAN+rVV10 than its usual form) and orthorhombic S₈.", "No moments survive from a start with parallel spins.", "The band gap is direct, at the zone-boundary point k = (0, 0, 1.5). Here k is in the reciprocal axes of the conventional cell."], "on_the_method": {"known_error": "On compounds with a large volume per atom in our tests, it missed measured formation enthalpies by 0.06 eV per atom and volumes by 1.7% on average. Its competing phases and elements may have used any of our builds. Put on one zero, their energies agreed within 0.13 meV per atom in nine of ten, but about one magnetic run in fifty ended in another state."}}, "run_times": {"relaxation_and_ground_state": ["The learned potential PET-MAD, first guess at the structure, which DFT may not use (15 atoms): 10 s on 4 vCPUs (AMD EPYC).", "Our DFT code, r²SCAN+rVV10 single point, 2 runs (15 atoms): 7 s (16 k-points) and 21 s (25 k-points, spin-polarised) on 4 vCPUs (Intel Xeon).", "Our DFT code, r²SCAN+rVV10 relaxation, 2 runs (15 atoms): 7 s (25 k-points, 5 steps) and 8 s (108 k-points, 2 steps) on 16 vCPUs (Intel Xeon).", "Our DFT code, r²SCAN+rVV10 single point with band energies (15 atoms, 25 k-points, bands at 37 k-points): 10 s on 16 vCPUs (Intel Xeon).", "Our DFT code, r²SCAN+rVV10 single point with band energies (15 atoms, 25 k-points, bands at 12 k-points): 26 s on 4 vCPUs (Intel Xeon).", "Our DFT code, r²SCAN+rVV10+SOC single point with band energies (15 atoms, 16 k-points, bands at 8 k-points): 17 s on 16 vCPUs (Intel Xeon).", "Together these used 15 vCPU-minutes."]}}